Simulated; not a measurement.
{"formula": "BAs", "space_group": "F-43m", "property": "point defect", "of": {"defect": "interstitial B"}, "method": {"name": "HSE06 supercell at one k-point, with the atoms relaxed from where r²SCAN left them after a search in PBEsol, and corrected for its size, with r²SCAN's changes of energy in a larger supercell of 128 atoms", "program": "VASP 6.6.1, with our DFT code for the band gap and the permittivities, our DFT code for the step to the valence-band top, and pydefect 0.10.1 for the correction", "known_error": "This sort of defect wasn't checked systematically, but donors' levels deeper than 0.1 eV were 0.3 eV from measured ones on average, and anion vacancies' 0.5 eV; those tests had no larger supercell and no relaxation in the hybrid. Any check of this hybrid's levels against measurement, here or in the notes, used r²SCAN's step from the supercell's highest filled level to the valence-band top. None was repeated with the hybrid's own step, which is used here. That step is calculated in our DFT code, and is taken to be the same in VASP."}, "notes": ["Each charge's spin was chosen in PBEsol, at a k-point that splits degenerate levels, so a higher one may be the true one. Only the nearest neighbours are listed, so longer bonds may be left out.", "The remaining notes are on the crystal's structure and ground state.", "The gap in r²SCAN is typically 20 to 30% too narrow, by our tests."], "caution": "Some of these results are doubtful; see the notes after them.", "values": {"host_band_gap_eV": 1.83, "stable_charges": [1, 0, -1], "further_charges_may_be_stable": true, "transition_levels": [{"charges": "+1/0", "above_valence_band_eV": 1.08, "below_conduction_band_eV": 0.75}, {"charges": "0/-1", "above_valence_band_eV": 1.2, "below_conduction_band_eV": 0.63}]}, "structure": {"cell": {"a": 4.784}, "sites": [["B", "4a", 0, 0, 0], ["As", "4c", 0.25, 0.25, 0.25]], "relaxed_in": "r²SCAN", "starting_structure": "a measured one from the Crystallography Open Database"}, "ground_state": {"method": "r²SCAN", "program": "our DFT code", "energy_above_hull_meV_per_atom": 19, "magnetic_order": "none"}, "notes_on_the_results": {"notes": ["Charges from +3 to −3 were calculated, in a supercell of 54 atoms whose images lie 10.1 Å apart. There, at one mean-value k-point, away from Γ, VASP relaxed about 45 defect structures with PBEsol, and then, with r²SCAN, the best at each charge that the defect held. A relaxation stops, often at its first step in the second functional, once it is predicted to gain under 4 meV more in the first or 8 meV in the second, and that gain is counted. One that runs out of steps may have up to 50 meV left. The size correction (after Kumagai and Oba) uses a static permittivity of 9.4.", "VASP then relaxed the perfect cell and nine of the defect's structures in HSE06, on the same lattice. The perfect cell's atoms hardly moved. The valence-band top is the perfect cell's highest level, moved by HSE06's own step from its k-point to the true top, and the gap of 1.8 eV is HSE06's by our DFT code. The step from the perfect cell's highest filled level to the valence-band top is 0.38 eV, by two HSE06 runs in our DFT code on r²SCAN's structures: the perfect supercell at its one k-point, and the crystal's own cell on a k-mesh. Having only one k-point shifts that level, usually downwards through the exact exchange, and counting the step from it cancels that error.", "With r²SCAN, VASP also relaxed the states that are stable or nearly so in a larger supercell, of 128 atoms whose images lie 13.5 Å apart, and corrected them likewise. That changed their energies by −0.20 eV at +1, −0.22 eV at 0 and −0.22 eV at −1. HSE06 wasn't run in that cell, and its energies at those charges are given the same changes.", "As the Fermi level rises through the gap, the defect's charge goes from +1 to 0, then −1. (+1/0) lies 1.08 eV above the valence-band top and 0.75 eV below the conduction-band bottom. (0/−1) lies 1.20 eV above the valence-band top and 0.63 eV below the conduction-band bottom.", "At a charge of +1, it has 1 B at 1.50 Å, and one B atom has moved 0.7 Å away from it. At a charge of 0, with one unpaired electron and 50% of the atoms' spin on one As, it has 2 B at 1.61 to 1.64 Å and 1 As at 1.87 Å, and one As atom has moved 0.8 Å away from it. At a charge of −1, it has 2 B at 1.61 to 1.64 Å and 1 As at 1.90 Å, and one As atom has moved 0.9 Å away from it.", "The defect's own relaxation in HSE06 gained 0.01 eV at +3, 0.01 eV at +2, 0.00 eV at +1, 0.01 eV at 0, 0.00 eV at −1, 0.01 eV at −2 and 0.01 eV at −3.", "No figures are given for its capture of a hole at a charge of 0, since its two charges' structures may be different orientations of the defect.", "The charge 0 is stable by only 0.06 eV, which is within this method's error, so it may not be stable at all.", "The search started with this B in the crystal's open spaces, in a bond, and sharing a site with an atom of each element, though the outermost charges may have begun only in the open spaces. Where that left a charge with several likely forms, r²SCAN relaxed each, and chose among them. At −1 the hybrid was also run on a form or spin that lay a little higher, and took the lower by its own energies. A lower form that none of the starts leads to isn't ruled out.", "Any figure here that rests on the energy at a charge of −3 may be only rough. The size correction takes the defect for one point charge, which fits at least one of its states there poorly."]}, "run_times": {"this_property": ["Our DFT code, r²SCAN single point (2 atoms, 7×7×7 k-mesh): 3 s on 4 vCPUs (AMD EPYC).", "Our DFT code, HSE06 single point with band energies (2 atoms, 8×8×8 k-mesh, bands at 2 k-points): 8 s on 16 vCPUs (AMD EPYC).", "Our DFT code, r²SCAN single point with band energies (2 atoms, 9×9×9 k-mesh, bands at 4 k-points): 4 s on 4 vCPUs (AMD EPYC).", "Our DFT code, r²SCAN DFPT Γ-point phonons, permittivity and Born charges with their ground state (2 atoms, 7×7×7 k-mesh, 7×7×7 k-mesh for the density and further k-points of its own for the field's response): 9 s on 4 vCPUs (AMD EPYC).", "pydefect, finite-size charge corrections, 72 runs: 2 to 5 s each on 4 vCPUs, summing to 3.1 min.", "Our DFT code, HSE06 single point of the perfect supercell for the step to the valence-band top (54 atoms, 1 k-point): 2.2 min on 16 vCPUs (Intel Xeon).", "Our DFT code, HSE06 single point with band edges for the step to the valence-band top (2 atoms, 891 k-points): 61 s on 16 vCPUs (Intel Xeon).", "Its runs, timed or not, include those on the perfect crystal, and the semilocal search for the defect's structures."]}}